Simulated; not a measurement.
{"formula": "SnN7H16Se3", "space_group": "P-1", "property": "electric field gradients and quadrupole couplings", "method": {"name": "r²SCAN+rVV10", "program": "dft", "known_error": "In our tests on 74 crystals, 83 quadrupole couplings of various elements lay typically 10% from the measured ones, and within 25% four times in five, though small ones can be far off."}, "notes": ["The gradients are for atoms at rest. Vzz is the tensor's principal value of largest size. A coupling is the size of eQVzz/h, for the isotope's tabulated quadrupole moment Q (Stone, IAEA, INDC(NDS)-0833, 2021). A site's number counts its element's sites in the structure's order.", "Spin–orbit coupling is left out, which can move the gradients at and beside Sn. In our tests it moved some heavy elements' by next to nothing, and Bi's in Bi₂Se₃ by over half.", "Our tests had no ²H, and no ¹⁴N in a molecule. Where water or a CH₃, NH₃ or NH₄ group turns, a measured coupling is an average, and can be far smaller.", "The remaining notes are on the crystal's structure and ground state.", "In a crystal of molecules, the gap in r²SCAN+rVV10 was typically 35 to 45% narrower than by G₀W₀ in our tests."], "caution": "Some of these results are doubtful; see the notes after them.", "structure": {"cell": {"a": 6.579, "b": 9.456, "c": 9.695, "alpha": 93.82, "beta": 99.13, "gamma": 103.73}, "sites": [["Sn", "2i", 0.1971, 0.1152, 0.1269], ["N", "2i", 0.0359, 0.6221, 0.213], ["N", "2i", 0.0646, 0.5322, 0.8197], ["N", "2i", 0.068, 0.7503, 0.5322], ["N", "2i", 0.227, 0.6927, 0.6136], ["N", "2i", 0.3736, 0.2347, 0.6878], ["N", "2i", 0.3856, 0.4863, 0.4736], ["N", "2i", 0.4614, 0.7571, 0.193], ["H", "2i", 0.0313, 0.3234, 0.8624], ["H", "2i", -0.0039, 0.6549, 0.3052], ["H", "2i", 0.0027, 0.8046, 0.6013], ["H", "2i", 0.0321, 0.4234, 0.1276], ["H", "2i", 0.1475, 0.8308, 0.4801], ["H", "2i", 0.158, 0.6317, 0.6911], ["H", "2i", 0.2082, 0.5462, 0.8847], ["H", "2i", 0.2417, 0.1645, 0.7101], ["H", "2i", 0.2788, 0.6185, 0.5476], ["H", "2i", 0.3177, 0.3922, 0.5123], ["H", "2i", 0.3133, 0.6917, 0.209], ["H", "2i", 0.3595, 0.7744, 0.6603], ["H", "2i", 0.3665, 0.4599, 0.3674], ["H", "2i", 0.4132, 0.1789, 0.606], ["H", "2i", 0.438, 0.8588, 0.1751], ["H", "2i", 0.4957, 0.2884, 0.8956], ["Se", "2i", 0.2157, 0.9297, 0.921], ["Se", "2i", 0.3161, 0.0351, 0.3574], ["Se", "2i", 0.37, 0.3689, 0.0898]], "relaxed_in": "r²SCAN+rVV10", "starting_structure": "a measured one from the Crystallography Open Database"}, "values": {"sites": {"Sn": {"Vzz_1e21_V_per_m2": -12.5, "asymmetry": 0.83}, "N1": {"Vzz_1e21_V_per_m2": -10.1, "asymmetry": 0.78, "Vzz_axis": "along a", "isotope": "14N", "quadrupole_coupling_size_MHz": 4.98, "highest_NQR_line_MHz": 4.71}, "N2": {"Vzz_1e21_V_per_m2": -9.86, "asymmetry": 0.88, "Vzz_axis": "at 64° to the line to its nearest atom, an H", "isotope": "14N", "quadrupole_coupling_size_MHz": 4.87, "highest_NQR_line_MHz": 4.72}, "N3": {"Vzz_1e21_V_per_m2": -11.3, "asymmetry": 0.9, "Vzz_axis": "at 60° to the line to its nearest atom, an H", "isotope": "14N", "quadrupole_coupling_size_MHz": 5.6, "highest_NQR_line_MHz": 5.46}, "N4": {"Vzz_1e21_V_per_m2": 6.84, "asymmetry": 0.33, "Vzz_axis": "towards a neighbouring N", "isotope": "14N", "quadrupole_coupling_size_MHz": 3.38, "highest_NQR_line_MHz": 2.81}, "N5": {"Vzz_1e21_V_per_m2": -11.6, "asymmetry": 0.9, "Vzz_axis": "along b", "isotope": "14N", "quadrupole_coupling_size_MHz": 5.75, "highest_NQR_line_MHz": 5.61}, "N6": {"Vzz_1e21_V_per_m2": -9.72, "asymmetry": 0.87, "Vzz_axis": "at 61° to the line to its nearest atom, an H", "isotope": "14N", "quadrupole_coupling_size_MHz": 4.8, "highest_NQR_line_MHz": 4.64}, "N7": {"Vzz_1e21_V_per_m2": 5.95, "asymmetry": 0.3, "Vzz_axis": "towards a neighbouring N", "isotope": "14N", "quadrupole_coupling_size_MHz": 2.94, "highest_NQR_line_MHz": 2.43}, "H1": {"Vzz_1e21_V_per_m2": 3.27, "asymmetry": 0.15, "isotope": "2H", "quadrupole_coupling_size_MHz": 0.226, "highest_NQR_line_MHz": 0.178}, "H2": {"Vzz_1e21_V_per_m2": 3.33, "asymmetry": 0.16, "isotope": "2H", "quadrupole_coupling_size_MHz": 0.23, "highest_NQR_line_MHz": 0.182}, "H3": {"Vzz_1e21_V_per_m2": 3.34, "asymmetry": 0.17, "isotope": "2H", "quadrupole_coupling_size_MHz": 0.23, "highest_NQR_line_MHz": 0.183}, "H4": {"Vzz_1e21_V_per_m2": 3.2, "asymmetry": 0.15, "isotope": "2H", "quadrupole_coupling_size_MHz": 0.221, "highest_NQR_line_MHz": 0.174}, "H5": {"Vzz_1e21_V_per_m2": 3.09, "asymmetry": 0.17, "isotope": "2H", "quadrupole_coupling_size_MHz": 0.214, "highest_NQR_line_MHz": 0.169}, "H6": {"Vzz_1e21_V_per_m2": 1.61, "asymmetry": 0.1, "isotope": "2H", "quadrupole_coupling_size_MHz": 0.111, "highest_NQR_line_MHz": 0.086}, "H7": {"Vzz_1e21_V_per_m2": 3.27, "asymmetry": 0.16, "isotope": "2H", "quadrupole_coupling_size_MHz": 0.226, "highest_NQR_line_MHz": 0.178}, "H8": {"Vzz_1e21_V_per_m2": 3.36, "asymmetry": 0.17, "isotope": "2H", "quadrupole_coupling_size_MHz": 0.232, "highest_NQR_line_MHz": 0.184}, "H9": {"Vzz_1e21_V_per_m2": 1.65, "asymmetry": 0.11, "isotope": "2H", "quadrupole_coupling_size_MHz": 0.114, "highest_NQR_line_MHz": 0.088}, "H10": {"Vzz_1e21_V_per_m2": 3.33, "asymmetry": 0.12, "isotope": "2H", "quadrupole_coupling_size_MHz": 0.23, "highest_NQR_line_MHz": 0.18}, "H11": {"Vzz_1e21_V_per_m2": 1.81, "asymmetry": 0.09, "isotope": "2H", "quadrupole_coupling_size_MHz": 0.125, "highest_NQR_line_MHz": 0.097}, "H12": {"Vzz_1e21_V_per_m2": 2.8, "asymmetry": 0.09, "isotope": "2H", "quadrupole_coupling_size_MHz": 0.194, "highest_NQR_line_MHz": 0.15}, "H13": {"Vzz_1e21_V_per_m2": 3.26, "asymmetry": 0.15, "isotope": "2H", "quadrupole_coupling_size_MHz": 0.225, "highest_NQR_line_MHz": 0.177}, "H14": {"Vzz_1e21_V_per_m2": 3.19, "asymmetry": 0.17, "isotope": "2H", "quadrupole_coupling_size_MHz": 0.22, "highest_NQR_line_MHz": 0.175}, "H15": {"Vzz_1e21_V_per_m2": 2.98, "asymmetry": 0.07, "isotope": "2H", "quadrupole_coupling_size_MHz": 0.206, "highest_NQR_line_MHz": 0.158}, "H16": {"Vzz_1e21_V_per_m2": 2.46, "asymmetry": 0.07, "isotope": "2H", "quadrupole_coupling_size_MHz": 0.17, "highest_NQR_line_MHz": 0.131}, "Se1": {"Vzz_1e21_V_per_m2": -30.5, "asymmetry": 0.26}, "Se2": {"Vzz_1e21_V_per_m2": 35.6, "asymmetry": 0.1}, "Se3": {"Vzz_1e21_V_per_m2": 36.8, "asymmetry": 0.11}}}, "ground_state": {"method": "r²SCAN+rVV10", "program": "dft", "energy_above_hull_meV_per_atom": 138, "magnetic_order": "none"}, "notes_on_the_results": {"notes": ["By Löwdin's projections, N1's p orbital along the axis of Vzz holds 1.71 electrons, and the two across it 1.19 each on average; N3's p orbital along the axis of Vzz holds 1.76 electrons, and the two across it 1.17 each on average; N5's p orbital along the axis of Vzz holds 1.76 electrons, and the two across it 1.16 each on average. These counts move charge from anions to cations, so they compare only between sites with like neighbours, and to about 0.03 electron. In our tests such counts followed large changes of a gradient, but not always those of about 10%.", "Where the asymmetry is near 1, Vzz's sign and axis say little."]}, "run_times": {"this_property": ["r²SCAN+rVV10 single point with electric field gradients (54 atoms, 72 k-points): 13 s on 16 vCPUs (AMD EPYC).", "r²SCAN+rVV10 single point (54 atoms, 72 k-points): 50 s on 16 vCPUs (Intel Xeon).", "Together these used 17 vCPU-minutes."]}}